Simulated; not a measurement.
{"formula": "Li2In2GeSe6", "space_group": "Cc", "property": "an insulator's quasiparticle gap, as photoemission measures it", "method": {"name": "G₀W₀, starting from the crystal as relaxed in r²SCAN+rVV10", "program": "dft", "settings": {"start": "r²SCAN"}, "as_run": ["G₀W₀ from r²SCAN, by the DFT code, on the structure that r²SCAN+rVV10 relaxed in the DFT code, with the screening's full dependence on frequency and without spin–orbit coupling or phonons."], "by_quantity": ["band gap, least direct gap: G₀W₀ from r²SCAN"], "in_general": "One step of many-body perturbation theory corrects a starting functional's band edges for screened exchange and correlation. Excitons, phonons and spin–orbit coupling, which usually lower absorption edges, are left out. Started from r²SCAN it averaged 0.1 eV above 24 simple solids' measured gaps, and started from HSE06 0.3, scattering by 0.2. From r²SCAN, shallow filled d levels left gaps too narrow, by 1.4 eV in CuCl and 0.5 in ZnO, probably partly because our basis is incomplete. The DFT code calculates the quasiparticle levels. Our own scripts extrapolate them in plane waves and k-points, interpolate the corrections onto the crystal's denser bands, and for heavy atoms may estimate spin–orbit coupling from its effect in r²SCAN."}, "notes": ["G₀W₀ from r²SCAN, by the DFT code, on the structure that r²SCAN+rVV10 relaxed in the DFT code, with the screening's full dependence on frequency and without spin–orbit coupling or phonons."], "structure": {"cell": {"a": 12.762, "b": 7.449, "c": 12.694, "beta": 110.04}, "sites": [["Li", "4a", 0, 0.1005, 0], ["Li", "4a", 0.211, 0.2947, 0.6676], ["In", "4a", 0.0234, 0.4068, 0.3142], ["In", "4a", 0.3458, 0.0702, 0.0102], ["Ge", "4a", 0.275, 0.2336, 0.2517], ["Se", "4a", 0.0182, 0.2549, 0.4971], ["Se", "4a", 0.1965, 0.2623, 0.0577], ["Se", "4a", 0.2031, 0.9775, 0.3061], ["Se", "4a", 0.2299, 0.4859, 0.3371], ["Se", "4a", 0.3972, 0.2301, 0.6235], ["Se", "4a", 0.4684, 0.2491, 0.3031]], "relaxed_in": "r²SCAN+rVV10", "starting_structure": "a measured one from the Crystallography Open Database"}, "values": {"band_gap_by_G₀W₀_from_r²SCAN_in_eV": 2.71, "least_direct_gap_by_G₀W₀_from_r²SCAN_in_eV": 2.71, "excess_of_the_least_direct_gap_over_the_band_gap_by_G₀W₀_from_r²SCAN_in_eV": 0}, "notes_on_the_results": {"notes": ["Band gap by G₀W₀: 2.71 eV, direct, at Γ.", "In r²SCAN without rVV10, G₀W₀'s two edge states lie 1.65 eV apart. With bare exact exchange in place of r²SCAN's exchange and correlation they would lie 7.6 eV apart, so screening takes back 4.9 eV. The quasiparticles' weights Z are 0.77 at the top and 0.80 at the bottom.", "Convergence: 15 k-points, with the screening and the empty bands cut off at 100 eV, give an unconverged 2.59 eV. Extrapolating the mesh, from 4 and 15 points, changes that by +0.04 eV. Extrapolating the basis, by runs with harder PAW files and cutoffs of up to 260 eV on a coarser mesh, and by a remainder that is fitted to higher cutoffs in small cells, changes it by +0.09 eV. The numerical error is about ±0.06 eV, mostly from the basis.", "Spin–orbit coupling narrows r²SCAN's gap by 0.06 eV, and with its effect on each edge G₀W₀ would give about 2.66 eV."], "on_the_method": {"caveats": ["The numerical error is about ±0.06 eV, mostly from the basis."], "uncertainty_of_the_calculation": {"band gap": "0.06 eV"}}}, "run_times": {"this_calculation": ["G₀W₀@r²SCAN quasiparticle energies with their ground state, 2 runs (22 atoms): 22 s (4 k-points, 1,429 bands, 100 eV screening cutoff) and 31 s (1 k-point, 2,886 bands, 165 eV screening cutoff) on 16 vCPUs.", "G₀W₀@r²SCAN quasiparticle energies with their ground state, 2 runs (22 atoms): 65 s (15 k-points, 1,429 bands, 100 eV screening cutoff) and 2.4 min (1 k-point, 5,554 bands, 260 eV screening cutoff) on 60 vCPUs (AMD EPYC).", "G₀W₀@r²SCAN quasiparticle energies with their ground state, 2 runs (22 atoms, 1 k-point): 20 s (1,429 bands, 100 eV screening cutoff) and 56 s (1,543 bands, 105 eV screening cutoff) on 4 vCPUs (AMD EPYC).", "r²SCAN+rVV10 single point with band energies (22 atoms, 18 k-points, bands at 5 k-points): 9 s on 16 vCPUs (AMD EPYC).", "r²SCAN+rVV10 single point with band energies (22 atoms, 18 k-points, bands at 1 k-point): 15 s on 4 vCPUs (AMD EPYC).", "r²SCAN single point (22 atoms, 18 k-points): 15 s on 4 vCPUs (AMD EPYC).", "r²SCAN single point (22 atoms, 75 k-points): 26 s on 16 vCPUs (Intel Xeon).", "r²SCAN single point with band energies, 2 runs (22 atoms, 18 k-points): 19 s (bands at 15 k-points) and 37 s (bands at 54 k-points) on 16 vCPUs (Intel Xeon).", "r²SCAN single point with band energies, 2 runs (22 atoms, 18 k-points): 15 s (bands at 1 k-point) and 19 s (bands at 5 k-points) on 4 vCPUs (AMD EPYC).", "r²SCAN+SOC single point with band energies (22 atoms, 18 k-points, with a search for the band edges over many further k-points): 52 s on 16 vCPUs (Intel Xeon).", "Together these used 4.5 vCPU-hours."]}}